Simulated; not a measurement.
{"formula": "CuBr2", "space_group": "C2/m", "property": "band gap", "method": {"name": "HSE06, without phonons or spin–orbit coupling", "program": "dft", "known_error": "In our tests on 44 magnetic insulators of 3d metals, HSE06 missed the measured gap, mostly an edge of absorption, by 0.7 eV on average, and was usually too wide."}, "notes": ["Whether the gap is direct is judged in the zone of the magnetic cell, which is twice as large as the crystal's primitive cell and folds its bands.", "The remaining notes are on the crystal's structure and ground state.", "A crystal with this formula and space group has been made, but this one began from another, predicted structure, and needn't have the same arrangement of atoms.", "r²SCAN binds monovalent Cu in halides too weakly against divalent Cu and the metal, by 0.3 to 0.5 eV for each Cu atom in our tests against measurement. So it makes the real CuCl, CuBr and CuI unstable, and halides with less Cu too stable.", "r²SCAN+rVV10 can choose the wrong magnetic order, or give one to a crystal that really has none."], "values": {"band_gap_eV": 1.57, "gap_type": "indirect", "least_direct_gap_eV": 2.2, "sizes_of_the_largest_moments_within_atomic_spheres_μB": {"Cu": 0.55, "Br": 0.17}}, "structure": {"cell": {"a": 13.17, "b": 3.489, "c": 9.089, "beta": 132.52}, "sites": [["Cu", "4i", 0.2048, 0, 0.274], ["Br", "4i", 0.1881, 0, 0.7613], ["Br", "4i", 0.4221, 0, 0.7229]], "relaxed_in": "r²SCAN+rVV10", "starting_structure": "a calculated one from the Alexandria database"}, "ground_state": {"method": "r²SCAN+rVV10", "program": "dft", "energy_above_hull_meV_per_atom": 26, "band_gap_eV": 0.32, "magnetic_order": "antiferromagnetic"}, "notes_on_the_results": {"notes": ["The remaining notes are on the crystal's structure and ground state.", "The crystal lies 26 meV per atom above another structure of this formula, a measured one (COD 8101226) in space group C2/m too but with its atoms arranged differently."]}, "run_times": {"this_property": ["HSE06 single point with band energies (12 atoms, 24 k-points, bands at 9 k-points, spin-polarised): 50 s on 16 vCPUs (Intel Xeon)."]}}